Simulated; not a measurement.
{"formula": "V6WFe5", "space_group": "Immm", "property": "orbital make-up of the electronic states", "method": {"name": "r²SCAN, with Löwdin's projections of the states", "program": "our DFT code", "known_error": "In our tests on 61 crystals, our DFT code and VASP agreed within 0.05 eV on a centre and 1 point on a share nine times in ten, but another choice of orbitals often changes a share by 10 to 60% of itself, and typically moves a centre by 0.1 eV, or by 0.3 for an early metal's d and 0.7 for a metal's p."}, "notes": ["Our DFT code projects the states on free atoms' orbitals, made orthogonal by Löwdin's method, and our own script averages over energy, so counts and shares are approximate.", "A shell's centre is the mean energy of the middle 80% of its filled states, over all its element's atoms, and its marks are the means around their 10% and 90% points. Its count includes its share of the bonds, so a formally empty shell has one too.", "Energies are from the Fermi level, and states are counted down to −12 eV, or −17 for V 3d and W 5d. A shell may have gaps between its marks, so its centre is a mean and needn't be a level. Weight in a distant band can pull a mark far out, and the centre too.", "Densities of states are of both spins, and are converged to about 5%, except beside narrow peaks and in dips. Those at the Fermi level are averaged over about 0.1 eV, so beside a steep edge they take in its tail.", "The rest of the states lies in shells that aren't named, such as most elements' outer s, or in no orbital, as between the atoms. Most metals' empty p shells aren't projected on, so their neighbours' counts and shares take in part of that weight.", "These states are calculated without spin–orbit coupling, which would split W 5d.", "The remaining notes are on the crystal's structure and ground state.", "r²SCAN puts the magnetic metals Cr, Fe and Co too low in energy beside many of their compounds, so one that has been made can seem unstable, most of all where that element is among its competing phases.", "r²SCAN can give a metal moments that are too large, or that the real one lacks, and can choose the wrong order."], "values": {"filled_shells": {"V 3d": {"electrons_per_atom": 3.9, "centre_eV": -2.25, "lower_mark_eV": -4.2, "upper_mark_eV": -0.6}, "W 5d": {"electrons_per_atom": 5.2, "centre_eV": -2.62, "lower_mark_eV": -4.5, "upper_mark_eV": -1.2}, "Fe 3d": {"electrons_per_atom": 6.7, "centre_eV": -3.02, "lower_mark_eV": -4.4, "upper_mark_eV": -1.2}}, "states_at_the_fermi_level_per_eV_per_atom": 0.75, "mean_states_per_eV_per_atom_in_ranges_from_the_fermi_level": {"−1.5 to 0 eV": 0.85, "−0.3 to 0 eV": 0.64, "0 to 0.3 eV": 0.93, "0 to 1.5 eV": 1.29}, "shares_at_the_fermi_level_percent": {"V 3d": 60, "Fe 3d": 23, "W 5d": 3, "the rest": 15}, "states_at_the_fermi_level_per_eV_per_atom_of_its_element": {"V 3d": 0.9, "W 5d": 0.24, "Fe 3d": 0.41}}, "structure": {"cell": {"a": 4.194, "b": 5.919, "c": 12.575}, "sites": [["V", "4g", 0, 0.2549, 0], ["V", "8l", 0, 0.2475, 0.3313], ["W", "2b", 0, 0.5, 0.5], ["Fe", "2c", 0.5, 0.5, 0], ["Fe", "4i", 0, 0, 0.1676], ["Fe", "4j", 0.5, 0, 0.3322]], "relaxed_in": "r²SCAN", "starting_structure": "a calculated one from the Alexandria database"}, "ground_state": {"method": "r²SCAN", "program": "our DFT code", "energy_above_hull_meV_per_atom": 63, "magnetic_order": "ferrimagnetic"}, "notes_on_the_results": {"notes": ["Within 1.5 eV of the Fermi level the density of states, per eV and atom and averaged over about 0.1 eV, is highest (1.71) at +1.20 eV. Within 1.5 eV of the Fermi level it is lowest (0.53) at −0.65 eV."]}, "run_times": {"this_property": ["Our DFT code, r²SCAN single point with density of states (12 atoms, 9×9×9 k-mesh, 17×17×17 k-mesh for the density of states, spin-polarised): 2.2 min on 16 vCPUs (AMD EPYC)."]}}